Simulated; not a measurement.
{"formula": "NbV3Ga2", "space_group": "C2/m", "property": "electric field gradients and quadrupole couplings", "method": {"name": "r²SCAN", "program": "dft", "known_error": "In our tests on 74 crystals, 83 quadrupole couplings of various elements lay typically 10% from the measured ones, and within 25% four times in five, though small ones can be far off."}, "notes": ["The gradients are for atoms at rest. Vzz is the tensor's principal value of largest size. A coupling is the size of eQVzz/h, for the isotope's tabulated quadrupole moment Q (Stone, IAEA, INDC(NDS)-0833, 2021). A site's number counts its element's sites in the structure's order."], "caution": "Some of these results are doubtful; see the notes after them.", "values": {"sites": {"Nb": {"Vzz_1e21_V_per_m2": 7.74, "asymmetry": 0.69, "isotope": "93Nb", "quadrupole_coupling_size_MHz": 59.9, "highest_NQR_line_MHz": 9.59}, "V1": {"Vzz_1e21_V_per_m2": -2.4, "asymmetry": 0.64, "isotope": "51V", "quadrupole_coupling_size_MHz": 3.02, "highest_NQR_line_MHz": 0.619}, "V2": {"Vzz_1e21_V_per_m2": 2.16, "asymmetry": 0.96, "isotope": "51V", "quadrupole_coupling_size_MHz": 2.72, "highest_NQR_line_MHz": 0.524}, "V3": {"Vzz_1e21_V_per_m2": 4.02, "asymmetry": 0.31, "isotope": "51V", "quadrupole_coupling_size_MHz": 5.06, "highest_NQR_line_MHz": 1.07}, "Ga1": {"Vzz_1e21_V_per_m2": -5.21, "asymmetry": 0.54, "Vzz_axis": "along b", "isotope": "69Ga", "quadrupole_coupling_size_MHz": 21.6, "highest_NQR_line_MHz": 11.3}, "Ga2": {"Vzz_1e21_V_per_m2": -4.82, "asymmetry": 0.87, "Vzz_axis": "along b", "isotope": "69Ga", "quadrupole_coupling_size_MHz": 19.9, "highest_NQR_line_MHz": 11.2}}}, "structure": {"cell": {"a": 12.643, "b": 4.254, "c": 8.759, "beta": 132}, "sites": [["Nb", "4i", 0.0885, 0, 0.4644], ["V", "4i", 0.079, 0, 0.9383], ["V", "4i", 0.2618, 0, 0.8702], ["V", "4i", 0.426, 0, 0.8018], ["Ga", "4i", 0.2266, 0, 0.329], ["Ga", "4i", 0.3981, 0, 0.2594]], "relaxed_in": "r²SCAN", "starting_structure": "a calculated one from the Alexandria database"}, "ground_state": {"method": "r²SCAN", "program": "dft", "energy_above_hull_meV_per_atom": 121, "magnetic_order": "none"}, "notes_on_the_results": {"notes": ["By Löwdin's projections, Ga1's p orbital along the axis of Vzz holds 0.95 electrons, and the two across it 0.84 each on average; Ga2's p orbital along the axis of Vzz holds 0.95 electrons, and the two across it 0.82 each on average. These counts move charge from anions to cations, so they compare only between sites with like neighbours, and to about 0.03 electron. In our tests an imbalance of under 0.2 electron followed the gradient poorly.", "At Nb, V1, V2 and V3, a coarser mesh of k-points may change the gradient by up to a quarter, or by 0.04 × 10²¹ V/m² where it is small.", "Where the asymmetry is near 1, Vzz's sign and axis say little."]}, "run_times": {"this_property": ["r²SCAN single point with electric field gradients, 2 runs (12 atoms): 35 s (576 k-points) and 51 s (1,176 k-points) on 16 vCPUs (Intel Xeon).", "r²SCAN single point (12 atoms, 576 k-points): 67 s on 16 vCPUs (Intel Xeon).", "Together these used 41 vCPU-minutes."]}}